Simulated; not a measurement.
{"formula": "Eu", "space_group": "Im-3m", "property": "sound speeds, the Debye temperature, and rough estimates of the thermal conductivity", "method": {"name": "Christoffel's equation for sound, starting from the crystal as relaxed in PBE+D3", "program": "dft", "run_in": "PBE+D3", "by_quantity": ["Debye temperature, longitudinal speed of sound, transverse speed of sound: PBE+D3, from the elastic constants"], "in_general": "The elastic constants, from strained cells in the ground state's own method, give the speeds and the Debye temperature. Cahill's model gives the conductivity of a glass, and Slack's formula a rough one for the crystal, with no scattering calculated and the anharmonicity guessed from Poisson's ratio. In our test on 51 measured crystals, with r²SCAN's elastic constants, Slack's was typically off by a factor of 2.6, either way. The ground state's own program gives the stresses. Our own scripts fit the elastic constants to them, and apply the published formulas.", "as_run": ["These figures are from a single magnetic domain's constants, so the speeds along each axis depend on which domain that is."]}, "values": {"longitudinal_sound_speed_of_a_polycrystal_in_km/s": 2.07, "shear_sound_speed_of_a_polycrystal_in_km/s": 1.19, "Debye_mean_of_the_sound_speeds_in_km/s": 1.23, "highest_sound_speed_in_any_direction_in_km/s": 2.59, "lowest_sound_speed_in_any_direction_in_km/s": 0.54, "acoustic_impedance_of_a_polycrystal_in_MRayl": 13.4, "Debye_temperature_from_the_elastic_constants_in_K": 108, "least_lattice_thermal_conductivity_at_300_K_by_Cahill's_model_in_W/(m_K)": 0.21, "lattice_thermal_conductivity_at_300_K_by_Slack's_formula_in_W/(m_K)": null}, "structure": {"cell": {"a": 4.271}, "sites": [["Eu", "2a", 0, 0, 0]], "relaxed_in": "PBE+D3", "starting_structure": "a measured one from the Crystallography Open Database"}, "notes_on_the_results": {"notes": ["Sound, from the elastic constants by the DFT code's PBE+D3: in a polycrystal 2.07 km/s lengthwise and 1.19 in shear, from a bulk modulus of 15.6 GPa, a shear modulus of 9.2 GPa and a density of 6.48 g/cm³. Its acoustic impedance is 13.4 MRayl.", "The three waves' speeds in km/s are 1.78, 1.78 and 1.70 along a; 1.77, 1.74 and 1.71 along b. Over all directions they range from 0.54 to 2.59.", "Debye temperature: 108 K, from a mean speed of 1.23 km/s, which is over the single crystal's directions and weights the slowest waves most.", "Cahill's model gives 0.21 W/(m K) at 300 K for the conductivity that its lattice would have as a glass, which is roughly the least that it could have.", "In PBE+D3 it is a metal, whose electrons carry and scatter heat, so Slack's estimate is left out.", "Its magnetic order has less symmetry than the crystal. These figures are from a single magnetic domain's constants, so the speeds along each axis depend on which domain that is."]}, "run_times": {"this_calculation": ["PBE+D3 relaxation in a fixed cell for the elastic constants, 7 runs (4 atoms, 2,400 k-points, spin-polarised): from 32 s (1 step) to 2.0 min (6 steps) on 16 vCPUs (AMD EPYC), summing to 8.9 min."]}}